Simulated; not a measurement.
{"formula": "MgMnSiO5", "space_group": "P-1", "property": "infrared spectrum", "method": {"name": "r²SCAN+U (U = 1.7 eV on Mn), from the harmonic vibrations at Γ and the Born charges, with those charges from Berry phases, and with the electronic permittivity in HSE06", "program": "dft", "known_error": "In our tests of r²SCAN on 200 measured infrared and Raman lines of 41 crystals, half of the frequencies were within 1.6% and nine in ten within 7%, soft ones worst, but no intensity was compared with a measurement; none of those tests was on a magnet."}, "notes": ["In our tests HSE06's electronic permittivity was 5% below the measured one in MnO, and 7 to 25% below PBEsol+U's in four oxides.", "By symmetry, the optical modes are 21Ag, seen in Raman spectra alone; and 24Au, seen in infrared spectra alone.", "Only a few kinds of bond are examined in naming a mode's motion, so it may also stretch others.", "The lines are at their harmonic, transverse frequencies. Stability away from Γ wasn't calculated. Intensities are areas, averaged over directions and for a mole of the formula as it's written. A relative one has the largest as 100, and is null where symmetry forbids the line. Only the main shares of the kinetic energy are given.", "The remaining notes are on the crystal's structure and ground state.", "In our tests on oxides, the gap in r²SCAN with a U missed measured ones by 0.5 eV on average, and was about as often too wide as too narrow.", "r²SCAN+U can choose the wrong magnetic order, or give one to a crystal that really has none."], "values": {"infrared_active_lines": 24, "strongest_line_cm-1": 625, "its_intensity_km_per_mol": 1146, "total_intensity_km_per_mol": 9034, "highest_polar_longitudinal_frequency_cm-1": 1032, "lines": [{"frequency_cm-1": 75, "symmetry": "Au", "relative_intensity": 18, "raman_active": false, "kinetic_energy": "Mg 76%, O 15%"}, {"frequency_cm-1": 119, "symmetry": "Ag", "relative_intensity": null, "raman_active": true, "kinetic_energy": "Mg 80%, O 19%"}, {"frequency_cm-1": 159, "symmetry": "Ag", "relative_intensity": null, "raman_active": true, "kinetic_energy": "O 66%, Mg 23%"}, {"frequency_cm-1": 191, "symmetry": "Au", "relative_intensity": 7, "raman_active": false, "kinetic_energy": "O 62%, Mn 18%, Mg 16%"}, {"frequency_cm-1": 217, "symmetry": "Ag", "relative_intensity": null, "raman_active": true, "kinetic_energy": "O 54%, Mg 25%, Si 21%"}, {"frequency_cm-1": 218, "symmetry": "Au", "relative_intensity": 1, "raman_active": false, "kinetic_energy": "O 49%, Mn 41%"}, {"frequency_cm-1": 240, "symmetry": "Au", "relative_intensity": 11, "raman_active": false, "kinetic_energy": "O 44%, Mg 35%, Mn 20%"}, {"frequency_cm-1": 241, "symmetry": "Ag", "relative_intensity": null, "raman_active": true, "kinetic_energy": "O 54%, Mg 34%"}, {"frequency_cm-1": 288, "symmetry": "Ag", "relative_intensity": null, "raman_active": true, "kinetic_energy": "O 67%, Mg 20%"}, {"frequency_cm-1": 293, "symmetry": "Au", "relative_intensity": 3, "raman_active": false, "kinetic_energy": "O 57%, Mn 21%"}, {"frequency_cm-1": 311, "symmetry": "Au", "relative_intensity": 11, "raman_active": false, "kinetic_energy": "O 54%, Mn 27%"}, {"frequency_cm-1": 321, "symmetry": "Ag", "relative_intensity": null, "raman_active": true, "kinetic_energy": "O 61%, Mg 25%"}, {"frequency_cm-1": 329, "symmetry": "Au", "relative_intensity": 29, "raman_active": false, "kinetic_energy": "O 54%, Mn 33%"}, {"frequency_cm-1": 341, "symmetry": "Au", "relative_intensity": 14, "raman_active": false, "kinetic_energy": "O 46%, Mn 37%"}, {"frequency_cm-1": 342, "symmetry": "Ag", "relative_intensity": null, "raman_active": true, "kinetic_energy": "O 76%, Si 17%"}, {"frequency_cm-1": 356, "symmetry": "Ag", "relative_intensity": null, "raman_active": true, "kinetic_energy": "O 76%, Si 21%"}, {"frequency_cm-1": 372, "symmetry": "Au", "relative_intensity": 0, "raman_active": false, "kinetic_energy": "Mn 57%, O 33%"}, {"frequency_cm-1": 385, "symmetry": "Au", "relative_intensity": 4, "raman_active": false, "kinetic_energy": "O 53%, Mn 31%"}, {"frequency_cm-1": 393, "symmetry": "Ag", "relative_intensity": null, "raman_active": true, "kinetic_energy": "O 98%", "motion": "bends SiO₄ groups"}, {"frequency_cm-1": 397, "symmetry": "Au", "relative_intensity": 21, "raman_active": false, "kinetic_energy": "O 54%, Mg 20%"}, {"frequency_cm-1": 400, "symmetry": "Ag", "relative_intensity": null, "raman_active": true, "kinetic_energy": "O 62%, Mg 28%"}, {"frequency_cm-1": 407, "symmetry": "Au", "relative_intensity": 40, "raman_active": false, "kinetic_energy": "O 60%, Mn 33%"}, {"frequency_cm-1": 427, "symmetry": "Ag", "relative_intensity": null, "raman_active": true, "kinetic_energy": "O 74%, Mg 17%"}, {"frequency_cm-1": 430, "symmetry": "Au", "relative_intensity": 15, "raman_active": false, "kinetic_energy": "O 37%, Mn 37%, Mg 15%"}, {"frequency_cm-1": 473, "symmetry": "Au", "relative_intensity": 40, "raman_active": false, "kinetic_energy": "O 57%, Mn 23%", "motion": "stretches Mn–O"}, {"frequency_cm-1": 483, "symmetry": "Ag", "relative_intensity": null, "raman_active": true, "kinetic_energy": "O 75%, Mg 16%"}, {"frequency_cm-1": 517, "symmetry": "Au", "relative_intensity": 48, "raman_active": false, "kinetic_energy": "O 69%, Mn 18%", "motion": "stretches Mn–O"}, {"frequency_cm-1": 526, "symmetry": "Au", "relative_intensity": 47, "raman_active": false, "kinetic_energy": "O 54%, Mn 27%", "motion": "bends SiO₄ groups"}, {"frequency_cm-1": 540, "symmetry": "Ag", "relative_intensity": null, "raman_active": true, "kinetic_energy": "O 85%"}, {"frequency_cm-1": 570, "symmetry": "Ag", "relative_intensity": null, "raman_active": true, "kinetic_energy": "O 80%, Si 17%", "motion": "bends SiO₄ groups"}, {"frequency_cm-1": 577, "symmetry": "Au", "relative_intensity": 2, "raman_active": false, "kinetic_energy": "O 53%, Mn 25%, Si 20%", "motion": "stretches Mn–O"}, {"frequency_cm-1": 589, "symmetry": "Ag", "relative_intensity": null, "raman_active": true, "kinetic_energy": "O 85%", "motion": "bends SiO₄ groups"}, {"frequency_cm-1": 593, "symmetry": "Au", "relative_intensity": 69, "raman_active": false, "kinetic_energy": "O 80%", "motion": "stretches Mn–O"}, {"frequency_cm-1": 601, "symmetry": "Au", "relative_intensity": 24, "raman_active": false, "kinetic_energy": "O 74%", "motion": "stretches Mn–O"}, {"frequency_cm-1": 601, "symmetry": "Ag", "relative_intensity": null, "raman_active": true, "kinetic_energy": "O 83%"}, {"frequency_cm-1": 625, "symmetry": "Au", "relative_intensity": 100, "raman_active": false, "kinetic_energy": "O 81%", "motion": "stretches Mn–O"}, {"frequency_cm-1": 747, "symmetry": "Ag", "relative_intensity": null, "raman_active": true, "kinetic_energy": "O 95%", "motion": "stretches Mn–O"}, {"frequency_cm-1": 816, "symmetry": "Au", "relative_intensity": 75, "raman_active": false, "kinetic_energy": "O 66%, Si 33%", "motion": "stretches Si–O antisymmetrically"}, {"frequency_cm-1": 853, "symmetry": "Ag", "relative_intensity": null, "raman_active": true, "kinetic_energy": "O 78%, Si 22%", "motion": "stretches Si–O"}, {"frequency_cm-1": 870, "symmetry": "Au", "relative_intensity": 77, "raman_active": false, "kinetic_energy": "O 75%, Si 24%", "motion": "stretches Si–O"}, {"frequency_cm-1": 888, "symmetry": "Au", "relative_intensity": 63, "raman_active": false, "kinetic_energy": "O 71%, Si 29%", "motion": "stretches Si–O antisymmetrically"}, {"frequency_cm-1": 891, "symmetry": "Ag", "relative_intensity": null, "raman_active": true, "kinetic_energy": "O 81%, Si 18%", "motion": "stretches Si–O"}, {"frequency_cm-1": 910, "symmetry": "Au", "relative_intensity": 68, "raman_active": false, "kinetic_energy": "O 74%, Si 25%", "motion": "stretches Si–O"}, {"frequency_cm-1": 933, "symmetry": "Ag", "relative_intensity": null, "raman_active": true, "kinetic_energy": "O 67%, Si 33%", "motion": "stretches Si–O antisymmetrically"}, {"frequency_cm-1": 971, "symmetry": "Ag", "relative_intensity": null, "raman_active": true, "kinetic_energy": "O 66%, Si 34%", "motion": "stretches Si–O antisymmetrically"}]}, "structure": {"cell": {"a": 5.048, "b": 5.312, "c": 6.763, "alpha": 105.61, "beta": 101.21, "gamma": 108.28}, "sites": [["Mg", "2i", 0.3508, 0.7117, 0.2702], ["Mn", "1a", 0, 0, 0], ["Mn", "1b", 0, 0, 0.5], ["Si", "2i", 0.3086, 0.6789, 0.757], ["O", "2i", 0.025, 0.6493, 0.8448], ["O", "2i", 0.1036, 0.9348, 0.2507], ["O", "2i", 0.2979, 0.3715, 0.6154], ["O", "2i", 0.3019, 0.8677, 0.5982], ["O", "2i", 0.4007, 0.2081, 0.0375]], "relaxed_in": "r²SCAN+U (U = 1.7 eV on Mn)", "starting_structure": "a calculated one from the Alexandria database"}, "ground_state": {"method": "r²SCAN+U", "program": "dft", "energy_above_hull_meV_per_atom": 62, "magnetic_order": "antiferromagnetic"}, "notes_on_the_results": {"notes": ["The Born charges, as means over directions and each element's atoms, are 2.25 for Mg, 4.69 for Mn, 3.82 for Si and −2.15 for O. A line's dipole needn't follow from the mean Born charges, since their principal values run from 3.32 to 6.54 for Mn, from 3.07 to 4.45 for Si and from −5.16 to −0.95 for O."]}, "run_times": {"this_property": ["r²SCAN+U finite-difference Γ-point phonons with their ground state (32 atoms, 48 k-points, spin-polarised): 22 min on 16 vCPUs (Intel Xeon).", "r²SCAN+U single point with Berry-phase polarisation, 49 runs (32 atoms, 100 k-points, spin-polarised): 27 s to 1.7 min each on 16 vCPUs, summing to 50 min.", "HSE06 single point (32 atoms, 18 k-points, spin-polarised): 24 s on 16 vCPUs (AMD EPYC).", "HSE06 DFPT permittivity and Born charges with their ground state (32 atoms, 18 k-points, further k-points of its own for the field's response, spin-polarised): 16 min on 32 vCPUs (Intel Xeon).", "Together these used 28 vCPU-hours."]}}